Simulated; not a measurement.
{"formula": "Cu6ZnGe", "space_group": "P-6m2", "property": "orbital make-up of the electronic states", "method": {"name": "r²SCAN, with Löwdin's projections of the states", "program": "our DFT code", "known_error": "In our tests on 61 crystals, our DFT code and VASP agreed within 0.05 eV on a centre and 1 point on a share nine times in ten, but another choice of orbitals often changes a share by 10 to 60% of itself, and typically moves a centre by 0.1 eV, or by 0.3 for an early metal's d and 0.7 for a metal's p."}, "notes": ["Our DFT code projects the states on free atoms' orbitals, made orthogonal by Löwdin's method, and our own script averages over energy, so counts and shares are approximate.", "A shell's centre is the mean energy of the middle 80% of its filled states, over all its element's atoms, and its marks are the means around their 10% and 90% points. Its count includes its share of the bonds, so a formally empty shell has one too.", "In our tests against measurement (in arXiv:1505.05245 and arXiv:2007.11150), r²SCAN put the d states of Zn and Cd 1.6 to 3.2 eV too high.", "Energies are from the Fermi level, and states are counted down to −12 eV, or −17 for Zn 3d, Ge 4s and Ge 4p. A shell may have gaps between its marks, so its centre is a mean and needn't be a level. Weight in a distant band can pull a mark far out, and the centre too.", "Densities of states are of both spins, and are converged to about 5%, except beside narrow peaks and in dips. Those at the Fermi level are averaged over about 0.1 eV, so beside a steep edge they take in its tail."], "caution": "Some of these results are doubtful; see the notes after them.", "structure": {"cell": {"a": 5.157, "c": 4.2}, "sites": [["Cu", "3j", 0.5018, 0.4982, 0], ["Cu", "3k", 0.8326, 0.1674, 0.5], ["Zn", "1a", 0, 0, 0], ["Ge", "1d", "1/3", "2/3", 0.5]], "relaxed_in": "r²SCAN", "starting_structure": "a calculated one from the Alexandria database"}, "values": {"filled_shells": {"Cu 3d": {"electrons_per_atom": 9.8, "centre_eV": -3.39, "lower_mark_eV": -4.8, "upper_mark_eV": -2.2}, "Zn 3d": {"electrons_per_atom": 10.0, "centre_eV": -7.77, "lower_mark_eV": -7.9, "upper_mark_eV": -7.1}, "Ge 4s": {"electrons_per_atom": 1.6, "centre_eV": -9.41, "lower_mark_eV": -11.5, "upper_mark_eV": -2.1}, "Ge 4p": {"electrons_per_atom": 3.5, "centre_eV": -4.46, "lower_mark_eV": -7.7, "upper_mark_eV": -0.8}}, "states_at_the_fermi_level_per_eV_per_atom": 0.29, "mean_states_per_eV_per_atom_in_ranges_from_the_fermi_level": {"−1.5 to 0 eV": 0.34, "−0.3 to 0 eV": 0.29, "0 to 0.3 eV": 0.3, "0 to 1.5 eV": 0.25}, "shares_at_the_fermi_level_percent": {"Cu 3d": 25, "Ge 4p": 16, "Ge 4s": 4, "the rest": 55}, "states_at_the_fermi_level_per_eV_per_atom_of_its_element": {"Cu 3d": 0.098, "Zn 3d": 0.006, "Ge 4s": 0.087, "Ge 4p": 0.37}}, "ground_state": {"method": "r²SCAN", "program": "our DFT code", "energy_above_hull_meV_per_atom": 10, "magnetic_order": "none"}, "notes_on_the_results": {"notes": ["Within 1.5 eV of the Fermi level the density of states, per eV and atom and averaged over about 0.1 eV, is highest (0.44) at −1.35 eV. Within 1.5 eV of the Fermi level it is lowest (0.20) at +1.30 eV.", "The rest of the states lies in shells that aren't named, such as most elements' outer s, or in no orbital, as between the atoms. At the Fermi level it is so large that the named shells are a poor description. Most metals' empty p shells aren't projected on, so their neighbours' counts and shares take in part of that weight."]}, "run_times": {"this_property": ["Our DFT code, r²SCAN single point with density of states (8 atoms, 576 k-points, 3,600-point k-mesh for the density of states): 69 s on 4 vCPUs (AMD EPYC)."]}}